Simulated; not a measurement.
{"material": "amorphous SiO₂/largely crystalline HfO₂ with an oxide layer of 50% Dy and 50% Nb", "family": "dipole layers between amorphous silica and largely crystalline hafnia", "design": {"dopant": "Dy", "codopant": "Nb", "share": 50}, "added_cations_1e14_per_cm2": {"Dy": 3.63, "Nb": 3.63}, "method": "Learned potentials made this structure. NEP89 quenched the two films, and PET-MAD relaxed them, and then, with every mass set to 25 u, melted the middle of the stack at 5000 K, held it at 3200 K for 4.5 ps, cooled it to 1400 K in 9 ps and then to 100 K, and relaxed it. r²SCAN in our DFT code at 500 eV (PAW, Γ point, dipole correction) then relaxed it for up to 12 steps, towards 0.12 eV/Å. Atoms tagged 0 stayed where the potentials put them, and those tagged 2 moved as one body. The undoped stacks' and crystalline oxides' values were calculated beforehand in our DFT code, with the same PAW files. A threshold shift is the vacuum step of a blank, which is the same stack with a layer of HfO₂, less this stack's. The learned potential is poor for open 4f shells, so it melted Y in place of Dy, and only the DFT relaxation tells the two apart. There Dy is trivalent, with its 4f electrons held in the core, so their levels are left out of the gap.", "check_against_measurements": "This method missed its check: for six elements, differences between mean shifts were 0.32 V off, where 0.25 was allowed and predicting no change gives 0.44. That supports a large change's direction, and not its size. The other quantities are unchecked. Measured with Dy alone, in other stacks: about −0.25 V from a 1 nm cap, of which an unknown share reached the interface (Van Elshocht et al., Journal of Vacuum Science and Technology B 27, 209, 2009). No measured shift was compared for Nb.", "limits": "There is no silicon channel, gate metal or fixed charge, and the layer was put at the interface by hand. The potentials have no explicit long-range electrostatics. PET-MAD's energies favour large dipoles more than r²SCAN's do, so it probably exaggerates differences between layers. The slab's free faces can set its gap. The melt's height is fixed by an assumed volume for each oxide, which the added thickness mostly repeats.", "note": "This is one small glass. Its step scatters from glass to glass by 0.6 to 1.2 V, depending on the layer, so only the mean of many is a prediction. A state's shares are as our DFT code divides it among the atoms, and another division would give other shares.", "caution": "Some of these results are doubtful; see the notes after them.", "zero_of_the_shifts": "The blank only adds HfO₂ to HfO₂, which should shift nothing, yet its vacuum step lies 0.26 ± 0.05 V from that of the stack with no layer, for an unknown cause. So the zero of these shifts is unsure by about that much, and those from the blank were mostly more negative than the measured ones.", "threshold_shift_of_all_cells_V": {"mean": -0.308, "standard_error": 0.074, "cells": 126, "mean_from_the_stack_with_no_layer": -0.041}, "r2SCAN": {"vacuum_step_hafnia_less_silica_eV": -3.948, "slab_gap_eV": 1.907, "highest_filled_state_shares": {"Si": 0.04, "O": 0.96, "Hf": 0.0, "Nb": 0.0, "Dy": 0.01}, "lowest_empty_state_shares": {"Si": 0.0, "O": 0.34, "Hf": 0.05, "Nb": 0.6, "Dy": 0.01}, "threshold_shift_V": 2.468, "largest_force_left_eV_per_angstrom": 0.091, "dopants": {"Dy": {"effective_coordination_number": 4.75, "oxygen_bond_angstrom": 2.232, "share_of_its_oxygens_on_Si": 0.62, "share_of_its_oxygens_on_Hf": 0.19}, "Nb": {"effective_coordination_number": 4.43, "oxygen_bond_angstrom": 1.897, "share_of_its_oxygens_on_Si": 0.33, "share_of_its_oxygens_on_Hf": 0.44}}, "Si_O_Si_bridges": 41, "oxygens_on_one_Si": 14, "O_O_bonds": 0}, "structure_from_the_learned_potentials": {"cell_angstrom": [10.5, 10.5, 30.0], "elements": "Si O Si O O O O O O Si O O Si O O O Si O O O Si O O O Si O O O O O Si O Si Si Si Si Si Si O O O O O Si Si O O O Si O O Si O Si Si O O Si O Si O O O O Si O O O O O Si O O Hf O O O O O O O O Hf Hf O Hf O O Hf O O O O O O O O O Hf Hf Hf Hf Hf Hf Hf O Hf O O O O O Hf Hf Hf Hf O O O Hf O O O Hf O O O Hf O O O O O Hf Hf O O O O Hf O Hf O O O O Nb Dy O O O O O O O Nb O Dy O O O O Dy Nb O Nb O Dy", "tags": "001010011000010001111111000001010000111000110110110101100110010001101110211221221112112121212112221212111221111211212211222211222212122112121221111111111111111111111111", "positions_angstrom": [[4.132, 8.754, 6.134], [2.688, 8.373, 5.432], [6.847, 0.884, 13.366], [7.721, 10.191, 6.496], [5.351, 0.357, 13.569], [3.812, 10.216, 6.742], [1.936, 1.716, 6.253], [4.493, 2.656, 10.451], [2.51, 9.132, 11.971], [5.612, 3.394, 6.846], [0.353, 2.418, 8.342], [10.269, 0.332, 6.849], [8.254, 7.881, 8.67], [6.954, 3.727, 10.777], [8.756, 3.938, 8.105], [3.432, 5.638, 8.552], [9.342, 2.672, 8.936], [2.349, 1.584, 11.25], [1.484, 7.456, 13.717], [8.755, 3.599, 12.861], [1.742, 9.05, 13.403], [5.114, 5.358, 10.453], [9.981, 5.511, 14.303], [1.596, 6.394, 10.327], [0.407, 1.832, 6.804], [3.043, 1.366, 8.522], [9.001, 9.326, 8.652], [4.945, 4.82, 6.423], [0.233, 7.231, 5.754], [7.357, 1.492, 11.934], [9.237, 6.753, 6.192], [3.447, 8.13, 9.652], [8.638, 3.799, 6.478], [2.546, 6.866, 9.177], [3.883, 5.871, 6.998], [1.753, 7.31, 6.28], [9.195, 9.239, 13.699], [8.776, 4.43, 14.249], [4.235, 10.451, 10.491], [9.83, 2.774, 5.977], [2.514, 5.866, 6.102], [5.71, 3.415, 8.45], [9.317, 2.749, 10.525], [2.169, 2.592, 12.527], [7.04, 8.724, 6.276], [6.824, 6.366, 12.231], [8.042, 10.339, 13.748], [8.46, 1.379, 8.458], [5.534, 3.822, 10.02], [7.258, 4.851, 14.658], [4.424, 7.41, 7.022], [8.216, 6.942, 11.635], [5.634, 8.903, 5.472], [5.3, 6.382, 11.722], [8.083, 2.899, 11.572], [9.16, 6.843, 7.815], [8.917, 5.226, 5.765], [3.527, 1.383, 10.123], [7.861, 7.576, 10.179], [3.354, 1.25, 6.954], [6.888, 8.104, 7.798], [6.953, 2.131, 14.394], [7.098, 3.296, 6.181], [4.581, 2.198, 6.442], [8.854, 0.055, 7.608], [1.628, 1.892, 13.925], [4.919, 7.966, 11.629], [1.863, 7.658, 7.899], [9.312, 5.842, 11.42], [4.328, 5.724, 12.868], [3.784, 8.952, 10.972], [8.114, 7.74, 5.53], [9.199, 1.453, 24.513], [7.131, 1.55, 18.909], [10.132, 0.792, 16.248], [6.39, 1.45, 24.564], [9.2, 4.955, 24.511], [8.083, 4.974, 20.963], [1.46, 3.201, 22.752], [3.955, 8.451, 24.514], [2.814, 8.486, 20.862], [2.263, 6.629, 19.158], [1.704, 8.549, 18.774], [10.494, 10.2, 24.14], [3.018, 10.136, 18.838], [4.125, 3.349, 20.506], [3.95, 1.458, 24.509], [5.276, 8.205, 20.335], [7.827, 1.452, 23.04], [5.912, 0.004, 19.52], [3.991, 6.7, 22.555], [3.69, 2.967, 13.202], [9.205, 8.453, 24.514], [7.797, 6.734, 19.059], [4.878, 6.178, 18.553], [3.947, 4.955, 24.515], [6.389, 4.951, 24.565], [3.984, 3.208, 22.554], [6.784, 4.829, 19.263], [5.244, 6.702, 24.14], [6.851, 8.608, 19.169], [2.578, 4.953, 23.038], [9.653, 3.093, 20.431], [9.264, 6.705, 20.486], [3.925, 6.607, 20.419], [6.71, 3.202, 22.751], [10.496, 6.702, 24.136], [8.234, 1.316, 20.747], [9.266, 8.78, 15.337], [8.255, 3.288, 19.048], [3.243, 1.433, 20.754], [9.236, 3.2, 22.557], [1.516, 4.734, 18.872], [1.907, 1.474, 18.714], [7.826, 4.952, 23.04], [4.171, 10.043, 20.467], [9.239, 10.2, 22.556], [1.14, 4.952, 24.562], [8.397, 10.028, 18.529], [9.678, 10.234, 20.416], [1.139, 1.451, 24.568], [6.396, 8.453, 24.566], [6.713, 10.201, 22.748], [5.239, 3.202, 24.138], [7.052, 1.752, 17.001], [3.032, 7.958, 17.11], [6.715, 6.703, 22.754], [5.247, 10.2, 24.138], [1.463, 10.202, 22.752], [3.989, 10.198, 22.557], [0.386, 8.217, 17.243], [9.239, 6.703, 22.554], [5.302, 5.063, 20.699], [2.582, 8.453, 23.04], [2.576, 1.452, 23.041], [5.763, 2.858, 19.5], [2.752, 4.887, 20.926], [1.466, 6.704, 22.746], [0.446, 2.917, 18.804], [10.49, 3.2, 24.14], [4.87, 3.337, 15.524], [7.831, 8.452, 23.041], [1.146, 8.45, 24.563], [0.074, 8.285, 20.128], [6.086, 8.408, 17.306], [4.665, 6.129, 15.504], [9.691, 9.758, 16.945], [3.648, 1.073, 14.721], [8.118, 8.582, 20.883], [0.948, 4.969, 17.047], [10.485, 5.088, 20.17], [2.229, 1.67, 16.811], [6.668, 4.54, 17.331], [2.99, 3.316, 18.86], [0.296, 1.346, 20.75], [3.986, 4.578, 14.315], [2.603, 9.74, 14.562], [0.706, 2.889, 15.701], [0.209, 9.697, 13.328], [1.361, 3.878, 12.168], [0.454, 10.359, 18.634], [2.263, 4.762, 14.836], [0.753, 5.861, 12.161], [6.838, 3.33, 15.848], [8.773, 8.045, 12.714], [4.682, 7.184, 16.973], [9.055, 3.4, 15.525], [0.842, 6.624, 15.605]]}, "structure_after_r2SCAN": {"cell_angstrom": [10.5, 10.5, 30.0], "elements": "Si O Si O O O O O O Si O O Si O O O Si O O O Si O O O Si O O O O O Si O Si Si Si Si Si Si O O O O O Si Si O O O Si O O Si O Si Si O O Si O Si O O O O Si O O O O O Si O O Hf O O O O O O O O Hf Hf O Hf O O Hf O O O O O O O O O Hf Hf Hf Hf Hf Hf Hf O Hf O O O O O Hf Hf Hf Hf O O O Hf O O O Hf O O O Hf O O O O O Hf Hf O O O O Hf O Hf O O O O Nb Dy O O O O O O O Nb O Dy O O O O Dy Nb O Nb O Dy", "tags": "001010011000010001111111000001010000111000110110110101100110010001101110211221221112112121212112221212111221111211212211222211222212122112121221111111111111111111111111", "positions_angstrom": [[4.132, 8.754, 6.134], [2.688, 8.373, 5.432], [7.01, 0.368, 13.232], [7.721, 10.191, 6.496], [5.48, -0.037, 13.446], [3.812, 10.216, 6.742], [1.936, 1.716, 6.253], [4.473, 2.568, 10.448], [2.637, 9.022, 12.029], [5.612, 3.394, 6.846], [0.353, 2.418, 8.342], [10.269, 0.332, 6.849], [8.254, 7.881, 8.67], [6.911, 3.433, 10.904], [8.756, 3.938, 8.105], [3.432, 5.638, 8.552], [9.342, 2.672, 8.936], [2.338, 1.456, 11.216], [1.576, 7.106, 13.613], [8.872, 3.208, 12.866], [1.838, 8.715, 13.399], [5.224, 5.241, 10.445], [10.123, 5.068, 14.325], [1.611, 6.392, 10.351], [0.407, 1.832, 6.804], [3.043, 1.366, 8.522], [9.001, 9.326, 8.652], [4.945, 4.82, 6.423], [0.233, 7.231, 5.754], [7.506, 1.132, 11.884], [9.237, 6.753, 6.192], [3.495, 8.084, 9.653], [8.638, 3.799, 6.478], [2.546, 6.866, 9.177], [3.883, 5.871, 6.998], [1.753, 7.31, 6.28], [9.364, 8.739, 13.584], [8.975, 3.927, 14.294], [4.272, 10.372, 10.497], [9.83, 2.774, 5.977], [2.514, 5.866, 6.102], [5.71, 3.415, 8.45], [9.357, 2.618, 10.521], [2.255, 2.398, 12.537], [7.04, 8.724, 6.276], [6.911, 6.256, 12.25], [8.064, 9.639, 13.434], [8.46, 1.379, 8.458], [5.566, 3.685, 10.032], [7.431, 4.25, 14.711], [4.424, 7.41, 7.022], [8.294, 6.616, 11.496], [5.634, 8.903, 5.472], [5.386, 6.237, 11.724], [8.128, 2.605, 11.563], [9.16, 6.843, 7.815], [8.917, 5.226, 5.765], [3.533, 1.288, 10.096], [7.93, 7.506, 10.195], [3.354, 1.25, 6.954], [6.888, 8.104, 7.798], [7.302, 1.44, 14.419], [7.098, 3.296, 6.181], [4.581, 2.198, 6.442], [8.854, 0.055, 7.608], [1.761, 1.623, 13.921], [4.948, 7.799, 11.648], [1.863, 7.658, 7.899], [9.211, 5.398, 11.133], [4.511, 5.452, 12.886], [3.868, 8.857, 10.981], [8.114, 7.74, 5.53], [9.804, 0.742, 24.453], [7.619, 0.823, 18.853], [10.437, 0.285, 16.284], [6.995, 0.74, 24.503], [9.805, 4.244, 24.45], [8.67, 4.225, 20.914], [2.065, 2.491, 22.691], [4.56, 7.741, 24.454], [3.345, 7.786, 20.825], [2.711, 5.979, 19.069], [2.169, 7.89, 18.562], [11.099, 9.489, 24.08], [3.489, 9.472, 18.777], [4.629, 2.657, 20.43], [4.555, 0.747, 24.449], [5.791, 7.512, 20.311], [8.433, 0.742, 22.98], [6.417, -0.707, 19.514], [4.596, 5.99, 22.494], [3.843, 2.614, 13.141], [9.811, 7.743, 24.453], [8.309, 6.016, 19.034], [5.265, 5.628, 18.45], [4.552, 4.245, 24.454], [6.994, 4.24, 24.504], [4.59, 2.498, 22.494], [7.329, 4.091, 19.225], [5.849, 5.991, 24.08], [7.353, 7.897, 19.148], [3.184, 4.242, 22.978], [10.172, 2.406, 20.338], [9.809, 6.012, 20.413], [4.399, 5.943, 20.321], [7.315, 2.492, 22.69], [11.102, 5.991, 24.075], [8.791, 0.622, 20.712], [9.434, 8.37, 15.253], [8.78, 2.553, 18.948], [3.775, 0.742, 20.74], [9.841, 2.49, 22.496], [2.007, 4.082, 18.756], [2.383, 0.805, 18.611], [8.432, 4.242, 22.979], [4.659, 9.348, 20.396], [9.844, 9.49, 22.496], [1.746, 4.242, 24.501], [8.871, 9.36, 18.497], [10.218, 9.549, 20.333], [1.745, 0.74, 24.507], [7.002, 7.743, 24.505], [7.319, 9.49, 22.688], [5.845, 2.492, 24.078], [7.271, 1.11, 17.008], [3.496, 7.37, 16.997], [7.32, 5.993, 22.693], [5.852, 9.49, 24.078], [2.068, 9.492, 22.691], [4.595, 9.488, 22.497], [0.793, 7.626, 17.058], [9.845, 5.993, 22.493], [5.804, 4.397, 20.556], [3.188, 7.743, 22.98], [3.181, 0.742, 22.98], [6.322, 2.124, 19.591], [3.284, 4.216, 20.873], [2.071, 5.993, 22.686], [0.924, 2.255, 18.673], [11.095, 2.49, 24.08], [5.126, 2.748, 15.41], [8.437, 7.742, 22.981], [1.752, 7.74, 24.503], [0.577, 7.582, 19.994], [6.621, 7.798, 17.285], [5.197, 5.536, 15.467], [10.079, 9.176, 16.847], [3.771, 0.654, 14.595], [8.67, 7.87, 20.843], [1.254, 4.383, 17.02], [11.03, 4.395, 20.104], [2.614, 1.067, 16.723], [6.988, 3.836, 17.358], [3.482, 2.635, 18.793], [0.846, 0.668, 20.63], [4.302, 4.163, 14.224], [2.636, 9.347, 14.635], [0.911, 2.346, 15.821], [0.316, 9.375, 13.291], [1.555, 3.779, 12.317], [0.929, 9.69, 18.527], [2.67, 4.419, 14.914], [0.626, 5.634, 12.009], [7.021, 2.667, 15.803], [9.21, 7.443, 12.627], [5.18, 6.628, 16.89], [9.314, 2.869, 15.514], [1.174, 6.034, 15.455]]}, "notes_on_the_results": {"known_limit": "Where our DFT code holds a lanthanide's 4f shell in the core, it uses pslibrary's PAW files with an added f projector. That projector was set by agreement with VASP, so a repeat in VASP isn't wholly independent. "}, "run_times": ["melt and quench of 2 cells with the learned potential PET-MAD, 64 runs (168 atoms): 1,987 to 5,715 s each on 4 vCPUs (AMD EPYC, Intel Xeon).", "r²SCAN relaxation in our DFT code, 127 runs (168 atoms): 121 to 622 s each on 16 vCPUs (AMD EPYC, Intel Xeon).", "HSE06 single point in our DFT code, 4 runs (168 atoms): 424 to 1,151 s each on 16 vCPUs (AMD EPYC, Intel Xeon)."]}